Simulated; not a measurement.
{"formula": "TbPtIn", "space_group": "P-62m", "property": "plasma frequency and Fermi velocity", "method": {"name": "r²SCAN", "program": "Our DFT code and BoltzTraP2 26.3.1", "known_error": "In our tests on 28 metals, its plasma frequencies missed the measured ones by 13% in the median and were mostly too high, most of all in the magnets Fe and FeSn, at 1.7 and 2.6 times the measured."}, "notes": ["BoltzTraP2 interpolated the bands from 247 irreducible k-points. The sums over the Fermi surface are at 300 K, without spin–orbit coupling. The plasma frequency is Drude's, unscreened. All electrons are taken to have one mean free path λ, which isn't calculated. Correlations that make electrons heavier are left out.", "The remaining notes are on the crystal's structure and ground state.", "Tb is calculated as trivalent, with its 4f electrons held in the core, so their moment and levels are left out. Its PAW file is pslibrary's, regenerated with an added f projector that was set by agreement with VASP.", "The ground state's values with spin–orbit coupling are our DFT code's without it, plus the changes that VASP finds in r²SCAN, since our DFT code can't add it with our PAW files that hold 4f electrons in the core."], "caution": "The crystal's structure or ground state is in some doubt; see the notes after the results.", "values": {"plasma_frequency_eV": 3.77, "rms_fermi_velocity_1e5_m_per_s": 3.7, "resistivity_times_mean_free_path_1e-16_ohm_m2": 15.9, "lowest_plasma_frequency_eV": 3.16, "highest_plasma_frequency_eV": 4.76, "resistivity_times_mean_free_path_along_best_axis_1e-16_ohm_m2": 9.61, "resistivity_times_mean_free_path_along_worst_axis_1e-16_ohm_m2": 23.8}, "structure": {"cell": {"a": 7.642, "c": 3.861}, "sites": [["Tb", "3f", 0.4068, 0, 0], ["Pt", "1a", 0, 0, 0], ["Pt", "2d", "1/3", "2/3", 0.5], ["In", "3g", 0.7404, 0, 0.5]], "relaxed_in": "r²SCAN", "starting_structure": "a calculated one from the Materials Project"}, "ground_state": {"method": "r²SCAN", "program": "our DFT code", "energy_above_hull_meV_per_atom": 0, "magnetic_order_without_4f_moments": "none"}, "notes_on_the_results": {"notes": ["The plasma frequency is 3.16 eV in the ab plane and 4.76 along c, with a root mean square of 3.77. On their own k-mesh, these sums have 0.86 states per eV and atom at the Fermi level.", "The resistivity times λ is 23.8 × 10⁻¹⁶ Ω m² in the ab plane and 9.61 along c, with a harmonic mean of 15.9.", "The remaining notes are on the crystal's structure and ground state.", "Learned potentials relaxed some other structures of this formula and put them higher, and DFT didn't calculate them, so one may still be lower."]}, "run_times": {"this_property": ["Our DFT code, r²SCAN single point with band energies, 2 runs (9 atoms, 250 k-points): 26 s (bands at 49 k-points) and 33 s (bands at 108 k-points) on 4 vCPUs (AMD EPYC).", "Our DFT code, r²SCAN single point with band energies, 3 runs (9 atoms, 250 k-points): from 17 s (bands at 247 k-points) to 33 s (bands at 320 k-points) on 16 vCPUs (AMD EPYC), summing to 70 s.", "BoltzTraP2, band interpolation and Boltzmann transport, 3 runs (9 atoms, 6 bands): from 6 s (49 irreducible k-points) to 7 s (247 irreducible k-points) on 4 vCPUs (AMD EPYC), summing to 19 s.", "Together these used 24 vCPU-minutes."]}}